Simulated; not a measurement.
{"formula": "Sc6CoZn3", "space_group": "P2_1/m", "property": "magnetic ground state among collinear orders", "method": {"name": "r²SCAN", "program": "dft", "known_error": "On metals of V to Ni other than oxides and halides in our tests, it told rightly whether a magnet has a net moment or is an antiferromagnet in 82 of 96, made strong magnets' net moments 14% too large on average, and gave moments to 13 of 22 that have no magnetic order. Its competing phases and elements may have used any of our builds. Put on one zero, their energies agreed within 0.13 meV per atom in nine of ten, but about one magnetic run in fifty ended in another state."}, "notes": ["The moments are spins alone, and a site's is that within a sphere whose radius is about 0.4 of its atom's shortest bond.", "A label such as Sc2 counts that element's sites, in the structure's order.", "The polarisation is averaged over about 0.1 eV.", "Moments that are too large can reverse the polarisation's sign, as they do in iron.", "r²SCAN puts the magnetic metals Cr, Fe and Co too low in energy beside many of their compounds, so one that has been made can seem unstable, most of all where that element is among its competing phases.", "In our tests r²SCAN made most magnetic metals' net moments too large, a few by over half. A weak moment can be several times too large, and even a large one may not be real."], "caution": "Some of these results are doubtful; see the notes after them.", "structure": {"cell": {"a": 8.176, "b": 4.728, "c": 10.466, "beta": 109.76}, "sites": [["Sc", "2e", 0.0236, 0.25, 0.4114], ["Sc", "2e", 0.268, 0.25, 0.0024], ["Sc", "2e", 0.3732, 0.25, 0.346], ["Sc", "2e", 0.3844, 0.25, 0.6417], ["Sc", "2e", 0.6503, 0.25, 0.1711], ["Sc", "2e", 0.8276, 0.25, 0.8353], ["Co", "2e", 0.5419, 0.25, 0.904], ["Zn", "2e", 0.0905, 0.25, 0.7209], ["Zn", "2e", 0.7327, 0.25, 0.5303], ["Zn", "2e", 0.9786, 0.25, 0.1312]], "relaxed_in": "r²SCAN", "starting_structure": "a calculated one from the Alexandria database"}, "values": {"magnetic_order": "ferromagnetic", "kind_of_order_is_decided_in_this_method": false, "net_moment_μB_per_formula_unit": 0.67, "magnetisation_T": 0.041, "site_moments_μB": {"Sc2": -0.14, "Sc3": 0.07, "Sc4": -0.03, "Sc5": -0.13, "Sc6": -0.08, "Co": 1.35}, "spin_polarisation_at_fermi_level_percent": 34, "list_of_orders": [{"order": "spins opposed in none of the Co–Co pairs at 3.32 Å, none at 7.46 Å and all at 8.58 Å", "energy_meV_per_magnetic_atom": 0.0}, {"order": "parallel spins", "energy_meV_per_magnetic_atom": 0}, {"order": "spins opposed in none of the Co–Co pairs at 3.32 Å, half at 7.46 Å and none at 8.58 Å", "energy_meV_per_magnetic_atom": 2.5}, {"order": "spins opposed in none of the Co–Co pairs at 3.32 Å, half at 7.46 Å and all at 8.58 Å", "energy_meV_per_magnetic_atom": 2.8}, {"order": "spins opposed in all of the Co–Co pairs at 3.32 Å, all at 7.46 Å and all at 8.58 Å", "energy_meV_per_magnetic_atom": 97}]}, "ground_state": {"method": "r²SCAN", "program": "dft", "energy_above_hull_meV_per_atom": 53}, "notes_on_the_results": {"notes": ["By their coarse meshes of k-points, the list's energies can be several meV off.", "The magnetic order is undecided, since the lowest states are too close to rank with confidence. One of them has opposed spins and no net moment, and the values are for another.", "This is the lowest state found from 11 collinear starts. The list's distances and energies, per Co, are from rougher runs with fewer k-points, on the structure relaxed from parallel spins. With the full k-points, and relaxed only where that promised a gain, the best other state lies 0.9 meV per Co higher. The list leaves out further states, from +30 up."]}}